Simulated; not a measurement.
{"property": "capture of carriers at a defect's level", "host": "diamond", "formula": "C", "space_group": "Fd-3m", "defect": "As on a site of C next to an interstitial H", "symbol": "As_C–H_i", "level": "(+2/+1)", "series": ["Capture at the levels of As_C–H_i in diamond", "Capture at the (+2/+1) level of As_C in diamond, alone and with a neighbouring defect", "Capture at the (+2/+1) level of H_i in diamond, alone and with a neighbouring defect"], "method": "Every value is calculated by DFT, and not measured, in our plane-wave PAW DFT code. Each is under its method's name: the screened hybrid HSE06; DD-r²SCAN, which is r²SCAN with a share of 1/ε∞ = 0.173 of unscreened exact exchange; the middle-range hybrid HISS; or plain r²SCAN, whose gap is too narrow. The cell has 216 sites, on r²SCAN's lattice, with a shifted 2×2×2 k-mesh and smooth cutoffs centred on 480 eV (HSE06 and HISS) and 510 eV (DD-r²SCAN and r²SCAN). Each charge's start came from a search of many sites, shapes and spins in r²SCAN and HSE06, on an earlier build. HSE06 relaxed those starts. To find two states that a downhill path joins, one charge's structure is then given the other charge and relaxed. Each method relaxed both states at those spins, and followed each along the line through the minima, with closed shells kept unpolarised. Lower electronic states were searched for at both minima's structures, and not at the other points. The points take a looser SCF tolerance than the default, which moved a test's energy by under 0.2 meV. Where the carrier leaves its orbital on the defect, the difference of the two curves is extended as a straight line. Levels have Kumagai and Oba's correction (Phys. Rev. B 89, 195205), and count from that method's own band edges. Cross-sections follow Alkauskas, Yan and Van de Walle (Phys. Rev. B 90, 075202), on each method's anharmonic curves. All take HSE06's electron–phonon coupling with the bands within 26 meV of the edge, uncorrected for the cell's charge, and a point charge's Sommerfeld factor at HSE06's harmonic mean mass. That analysis is by our own code. There is no spin–orbit coupling, dispersion term, vibrational entropy or narrowing of the gap by vibrations.", "lab_check": {"result": "This kind missed most of the marks that were set before it was compared with measurements. Only its levels passed. The figures are HSE06's, mostly for Si, Ge and GaN, and no gate oxide or silicon nitride was checked.", "levels": "Passed in HSE06 and DD-r²SCAN, and missed in the other two. 55 of 57 were found, and missed by 0.13 eV on average (10% of the gap), and by up to 0.67. DD-r²SCAN's missed by 0.13, HISS's by 0.18 and r²SCAN's by 0.28. Differences within a host missed by 0.14 eV, which is 90% of their mean size, though those over 0.2 eV had the right sign in 93% of pairs. The only three in oxides (Ga₂O₃ and ZnO) were all about 0.4 eV too shallow (34 to 71% of their depth). HSE06's gaps of GaN and AlN are 8% too narrow, and the other hybrids' 5 to 16% too wide. Oxides' gaps may be further off.", "relaxation_energies": "Missed. 20 were too large by 0.17 eV on average (53% of the measured mean), as an offset and not a factor, and the other hybrids' were larger still. In GaN about 0.07 eV of that comes from how the measured ones are defined. Changes within a host were good to 28%, and those over 0.1 eV had the right sign in 96% of pairs. Ten phonon energies were 37% too low, largely as they leave out the ions beyond the cell.", "light": "Missed. All 16 energies were too low, by 0.45 eV on average (17%; DD-r²SCAN's missed by 12% and HISS's by 11%) and by up to 1.3 in ZnO, though changes over 0.2 eV within a host all had the right sign. Ten widths in GaN were within 11% on average, but their order was unreliable.", "cross_sections": "Missed badly. 30 of 44 got a value. The 16 that release under three times their relaxation energy were off by a median factor of 10, and by up to 10⁵. The other 14 were off by a median factor of about 6,000, and by up to 10¹⁰ or more, nearly all too low, as were all 7 at attractive centres.", "barriers": "Missed. The cross-sections' own had a value for only 11, which missed by 0.02 eV on average, or as much as their size. Of the 16 classical barriers on the curves, 8 were under 0.1 eV, and the rest were 0.12 to 2.3 eV. So a high barrier or a small cross-section here doesn't show that the real capture is slow."}, "known_error": "A random sample, of 69 levels of 25 defects, was repeated in HSE06 in a cell about twice as large, at one k-point. In gaps over 2 eV the levels moved by 0.3% of the gap on average, the relaxation energies by 1.5% of their mean and the barriers by 5% of theirs. In narrower gaps those were 1.3%, 7% and 27%, the last mostly in a few cases. Cross-sections typically moved under twofold, but at worst by over 10⁵ (in Ge). By the later, fuller set of those repeats, about one in nine distances between the minima, and one in seven Huang–Rhys factors, moved by 10% or more. Searching 26 crossings in all coordinates changed their barriers by about 20% of their mean, and lowered 5 by over 0.1 eV. In a small cell, VASP's HSE06 repeated 172 sums of the two relaxation energies to 0.3% of their mean in the wider gaps, and to 0.5% in the narrower. In one more it ended in another electronic state, and was 55% higher. A barrier that rests on an extended curve is rough. Searching 61 defects again, with three times the random moves, found a lower state at 7 of their 183 stable charges (4%).", "definitions": "Q is the mass-weighted distance along the straight line from the higher charge's minimum (x = 0) to the lower's (x = 1). A charge's relaxation energy is its energy at the other's structure above its own minimum. Its phonon energy is from the cell's curvature along Q about that minimum, and its Huang–Rhys factor counts the phonons in its relaxation. A barrier on the curves is the least classical energy at which the two states meet, with the carrier at its band's edge. Tunnelling or a crossing off the line can make a real activation energy far lower, and a repulsive centre's field adds to it. Marcus's is (released − λ)²/4λ, for the mean relaxation energy λ, where the two are within twofold. A capture is inverted if it releases more than the final charge's relaxation energy. Light's energies are vertical ones, between the level and that band's edge. They're given where they lie in the gap and both charges keep the carrier on the defect, and don't show that it glows. A width is at half height, for a Gaussian. It takes one vibration along the line for all those in the cell, and so is narrower than they would give wherever soft and stiff ones both take part. A cross-section is for direct capture by many phonons alone, into one final structure, and is the coefficient over √(3kT/m), with the density-of-states mass. It leaves out capture through excited or hydrogen-like states, other vibrations, Auger capture and light, so a real one can be far larger. The carrier is taken to be in its band, though many oxides trap holes by themselves. A host's atom between the sites, with an empty site beside it, has sometimes just swung aside by about 1 Å, with its bonds whole. A small v is a vacancy.", "notes_with_values_in_HSE06_unless_they_name_another_method": ["Some of these results are doubtful; see the notes after them."], "band_gap_eV": {"HSE06": 5.3, "DD-r²SCAN": 5.59, "HISS": 6.02, "r²SCAN": 4.36}, "level_above_valence_band_eV": {"HSE06": 0.7, "DD-r²SCAN": 0.66, "HISS": 0.92, "r²SCAN": 0.09}, "distance_between_the_minima_u½Å": {"HSE06": 1.59, "DD-r²SCAN": 1.33, "HISS": 1.5, "r²SCAN": 1.18}, "longest_move_of_an_atom_Å": {"HSE06": 0.66, "DD-r²SCAN": 0.54, "HISS": 0.6, "r²SCAN": 0.51}, "states": [{"charge": 2, "net_spin_μB": 0, "structure_in_HSE06": "One As lies on a 4-fold site of C, with 4 C at 1.76 to 1.77 Å. One H lies between the sites, with 2 C at 1.15 to 1.22 Å. Those two atoms are 2.73 Å apart.", "relaxation_energy_eV": {"HSE06": 0.5, "DD-r²SCAN": 0.42, "HISS": 0.52, "r²SCAN": 0.33}, "phonon_energy_meV": {"HSE06": 55, "DD-r²SCAN": 59, "HISS": 58, "r²SCAN": 59}, "Huang_Rhys_factor": {"HSE06": 9.0, "DD-r²SCAN": 7.2, "HISS": 8.9, "r²SCAN": 5.6}}, {"charge": 1, "net_spin_μB": 1, "structure_in_HSE06": "One As lies on a 4-fold site of C, with 4 C at 1.74 to 1.77 Å and 1 H at 2.16 Å. One H lies between the sites, with 2 C at 1.09 to 1.18 Å. Those two atoms are 2.16 Å apart. Of the host's other atoms, these have drawn apart: C–C from 1.54 to 2.26 Å.", "relaxation_energy_eV": {"HSE06": 2.35, "DD-r²SCAN": 1.79, "HISS": 2.34, "r²SCAN": 1.36}, "phonon_energy_meV": {"HSE06": 107, "DD-r²SCAN": 104, "HISS": 107, "r²SCAN": 103}, "Huang_Rhys_factor": {"HSE06": 22.0, "DD-r²SCAN": 17.0, "HISS": 22.0, "r²SCAN": 13.0}}], "electron_capture": {"reaction": "As_C–H_i(+2) + e⁻ → As_C–H_i(+1)", "centre": "attractive", "energy_released_eV": {"HSE06": 4.6, "DD-r²SCAN": 4.92, "HISS": 5.1, "r²SCAN": 4.27}, "barrier_rests_on_an_extended_curve_in": "HSE06, DD-r²SCAN, HISS and r²SCAN", "barrier_on_the_curves_eV": {"HSE06": "0.3 to 1.0, by where the extension begins"}, "emitted_light_eV": {"HSE06": 2.25, "DD-r²SCAN": 3.13, "HISS": 2.76, "r²SCAN": 2.91}, "its_width_at_0_K_eV": {"DD-r²SCAN": 1.09, "HISS": 1.16, "r²SCAN": 0.95}, "absorbed_light_that_frees_the_carrier_eV": {"HSE06": 5.09, "DD-r²SCAN": 5.35, "HISS": 5.62}, "doubts_on_the_cross_section": "An attractive centre often captures much faster through its hydrogen-like states.", "direct_multiphonon_cross_section_at_300_K_cm²": {"HISS": 6.8e-19}, "in_HSE06": {"coupling_eV_per_u½Å": 0.029, "coupling_taken_at": "As_C–H_i(+1)", "Sommerfeld_factor_at_300_K": 34.0}}, "hole_capture": {"reaction": "As_C–H_i(+1) + h⁺ → As_C–H_i(+2)", "centre": "repulsive", "energy_released_eV": {"HSE06": 0.7, "DD-r²SCAN": 0.66, "HISS": 0.92, "r²SCAN": 0.09}, "barrier_on_the_curves_eV": {"HISS": "not found, as the level stops moving"}, "emitted_light_eV": {"HSE06": 0.2, "DD-r²SCAN": 0.24, "HISS": 0.4}, "its_width_at_0_K_eV": {"HISS": 0.25}, "absorbed_light_that_frees_the_carrier_eV": {"HSE06": 3.05, "DD-r²SCAN": 2.45, "HISS": 3.26, "r²SCAN": 1.45}, "doubts_on_the_cross_section": "With the coupling at As_C–H_i(+2) instead, HSE06 gives 4.4e-18 cm², though that coupling may be another orbital's.", "direct_multiphonon_cross_section_at_300_K_cm²": {"HSE06": 3.6e-20}, "in_HSE06": {"coupling_eV_per_u½Å": 0.03, "coupling_taken_at": "As_C–H_i(+1)", "Sommerfeld_factor_at_300_K": 0.00097, "coefficient_at_300_K_cm³_per_s": 5.4e-13, "cross_section_cm²": {"150 K": 4.4e-21, "450 K": 9.8e-20}, "its_activation_energy_near_300_K_eV": 0.07}}, "agreement_between_methods": {"the_level_lies": {"in the gap's lower half": "HSE06, DD-r²SCAN, HISS and r²SCAN"}, "the_lower_barrier_on_the_curves_is": {"the hole's": "DD-r²SCAN and r²SCAN"}, "the_electron's_capture_is": {"inverted": "HSE06, DD-r²SCAN, HISS and r²SCAN"}, "the_hole's_capture_is": {"inverted": "HSE06, DD-r²SCAN and HISS", "not inverted": "r²SCAN"}, "range_of_λ_among_the_hybrids_as_percent_of_its_mean": 24}, "atoms_in_HSE06": {"orbital_that_takes_the_carrier": "By Löwdin's projections at x = 0.5 and one k-point, which can make like atoms differ, it has 47% on C2 (mostly p) and 29% on C1 (mostly p), and 3% on the half of the atoms that is furthest from the defect.", "bonds_and_near_distances_that_change_most_Å_from_+2_to_+1": ["C2–C1 1.775 → 2.261", "C2–C3 1.579 → 1.502", "C7–C1 1.529 → 1.452", "C1–H1 1.155 → 1.094", "C10–C1 1.497 → 1.452", "C2–H1 1.224 → 1.180"], "columns": "atom | place at x = 0, in Å from the defect's middle | move to x = 1, in Å | moments at x = 0 and 1, in μB", "nearest_atoms": ["H1 | -0.97 0.56 -0.79 | 0.47 -0.44 0.10 | 0.00 0.05", "As1 | 0.97 -0.56 0.79 | 0.00 0.04 -0.01 | 0.00 0.02", "C1 | 0.02 0.57 -0.18 | 0.11 0.18 0.12 | 0.00 0.23", "C2 | -0.91 -0.63 -1.11 | -0.14 -0.15 -0.13 | 0.00 0.37", "C3 | -1.78 0.36 -1.99 | 0.01 -0.03 0.02 | 0.00 0.02", "C4 | -0.08 -1.55 1.79 | 0.00 0.01 -0.02 | 0.00 0.00", "C5 | 1.97 -1.54 -0.27 | -0.02 0.01 0.00 | 0.00 0.00", "C6 | 1.97 0.50 1.78 | 0.02 -0.01 0.02 | 0.00 0.00", "C7 | -0.86 1.34 0.81 | 0.02 0.04 0.01 | 0.00 0.02", "C8 | -2.63 1.26 -1.02 | 0.03 -0.02 0.00 | 0.00 0.00", "C9 | -1.74 2.19 -0.12 | 0.01 -0.01 0.00 | 0.00 0.01", "C10 | 0.97 1.32 -1.06 | 0.03 0.06 0.03 | 0.00 0.01"]}, "curves_in_HSE06": {"columns": "x | Q in u½Å | the cell's energy in eV above its own minimum, of As_C–H_i(+2) | of As_C–H_i(+1). Brackets mark a point that the curve leaves out, as one charge's electrons are changing their state there or before it, and a dash one that wasn't obtained.", "points": ["-1.15 | -1.83 | 2.698 | –", "-1.00 | -1.58 | 1.554 | –", "-0.80 | -1.28 | 0.756 | –", "-0.40 | -0.63 | 0.147 | (2.183)", "0.00 | 0.00 | 0.000 | (2.354)", "0.17 | 0.27 | 0.026 | 1.776", "0.33 | 0.53 | 0.093 | 1.187", "0.50 | 0.80 | 0.178 | 0.702", "0.67 | 1.06 | 0.265 | 0.333", "0.83 | 1.33 | 0.358 | 0.089", "1.00 | 1.59 | 0.496 | 0.000", "1.21 | 1.93 | 0.828 | 0.168", "1.40 | 2.22 | 1.335 | 0.612", "1.59 | 2.54 | 2.135 | 1.391", "1.81 | 2.88 | 3.304 | 2.563"]}, "host_crystal": {"primitive_cell_Å": ["0.0000 1.7799 -1.7799", "-1.7799 -1.7799 0.0000", "0.0000 1.7799 1.7799"], "supercell_matrix": [[-3, 0, 3], [-3, 0, -3], [-3, -6, -3]], "nearest_image_Å": 10.7, "means_over_directions_in_r²SCAN": {"optical_permittivity": 5.78, "static_permittivity": 5.78}, "masses_of_one_band_and_valley_in_HSE06": {"electron": {"density_of_states": 0.48, "harmonic_mean": 0.37}, "hole": {"density_of_states": 0.61, "harmonic_mean": 0.33}}}, "notes_on_the_results": {"notes_with_values_in_HSE06_unless_they_name_another_method": ["In the search for starts this pair at +2 and +1 lay above its separated parts at every Fermi level, so there it isn't bound, and would last only while they can't move.", "In HSE06 the range of the electron's barrier includes an extension from a point at which two orbitals seem to mix, which tends to be too high.", "In HSE06 the carrier changes its orbital on the defect between the minima. The curves keep to one orbital, so barriers beyond that change are less sure.", "In HSE06 an atom moves by over 0.6 Å, so one straight vibration describes the change only roughly.", "In DD-r²SCAN and r²SCAN an atom ended over 0.25 Å from its start, so the values are for another structure than HSE06's.", "In HISS the level stops moving along the line before it reaches the valence band. An excited state, which an extended curve may follow, or other motions could still take it there, so this doesn't show that holes are captured slowly."]}, "run_times": ["HSE06 relaxation and search for lower electronic states in our DFT code, 3 runs (217 atoms): 30 to 35 s each on one H100.", "HSE06 in our DFT code: both charges' relaxations, the points of both curves, and the searches for lower electronic states (217 atoms): 241 s on one H100.", "HSE06 relaxation of the perfect supercell, and band edges in the primitive cell, in our DFT code (216 atoms): 11 s on one H200.", "HSE06 electron–phonon couplings with the band edges in our DFT code (217 atoms): 155 s on one H100.", "DD-r²SCAN in our DFT code: both charges' relaxations, the points of both curves, and the searches for lower electronic states (217 atoms): 292 s on one H100.", "DD-r²SCAN relaxation of the perfect supercell, and band edges in the primitive cell, in our DFT code (216 atoms): 16 s on one H200.", "HISS in our DFT code: both charges' relaxations, the points of both curves, and the searches for lower electronic states (217 atoms): 270 s on one H100.", "HISS relaxation of the perfect supercell, and band edges in the primitive cell, in our DFT code (216 atoms): 32 s on one H200.", "r²SCAN in our DFT code: both charges' relaxations, the points of both curves, and the searches for lower electronic states (217 atoms): 1,323 s on 32 vCPUs (AMD EPYC 9755).", "r²SCAN relaxation of the perfect supercell, and band edges in the primitive cell, in our DFT code (216 atoms): 22 s on 32 vCPUs (AMD EPYC)."]}